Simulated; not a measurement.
{"material": "amorphous P₀.₉Si₀.₁O₂.₄₅ on Si", "family": "amorphous insulators on silicon, germanium and other cubic channels", "design": {"channel": "Si", "host": "P", "guest": "Si", "share": 0.1, "nitrogen": 0}, "what": "one periodic stack of amorphous P₀.₉Si₀.₁O₂.₄₅ and Si(001), with two interfaces", "formula": "O104P32Si92", "method": "A stack is periodic, with two abrupt interfaces on Si(001), and has no native oxide, interlayer, hydrogen or fixed charge. The insulator has just enough extra anions to take the electrons of the faces' cut bonds. The insulator was melted and quenched between the faces by the learned potential PET-MAD, with every mass set to 25 u, under restraints that keep the channel whole, its back bonds free of anions, the anions apart and the film unpolarised. Then r²SCAN relaxed it for up to about eight steps at one k-point, with the channel's inner planes held, and lined up the two sides by the potentials at their atoms. The insulator's edges are medians over 6 cells of the glass alone, which PET-MAD quenched and r²SCAN relaxed. They are from PBE0 with 1/ε∞ of exact exchange, in one snapshot of PET-MAD's zero-point and 300 K vibrations. The channel's edges are HSE06's at r²SCAN's lattice, with the valence edge raised as spin–orbit coupling raises r²SCAN's. The code is our DFT code, but for the channel's lattice and spin–orbit shift and the glass's ε∞, which are VASP's.", "check_against_measurements": {"summary": "This method failed its check, against internal photoemission from one group on 12 channels and photoemission from seven groups on silicon. Between channels, a change in the insulator's conduction edge over the channel's valence edge was 0.68 eV off (root mean square), where 0.5 was allowed and predicting no change gives 0.70. A change of insulator was 0.69 eV off for electrons, against 0.64, and 0.87 for holes, against 0.92. Without silica, both were about twice as far off as predicting no change. Against internal photoemission, the conduction edges of insulators other than silica lay 0.5 eV too low on silicon, on average, and 0.5 eV too high on germanium. Barriers for holes were 0.7 eV too high on average, and Al₂O₃'s and HfO₂'s on silicon 0.9 to 2.3 eV too high. Nine of the alloy channels weren't compared, SiGe among them. The channel's gap, which the barrier for electrons subtracts, is unchecked, as are the density, the permittivity and the bonds.", "properties": {}}, "caveats": ["The potential feels no long-range field, and it sets where the ions near the interface end up, and so the interface's dipole. Melting eight pairs again in r²SCAN moved their mean barriers by up to 0.7 eV, and the standard errors leave that out.", "A stack has a gap if r²SCAN gives it over 0.3 eV at its one k-point. The others are averaged in, and the mean is unsound if they are the majority.", "By our own rule, a cell is partly crystallised if its cations' strongest Bragg peak is over half a perfect crystal's. Glassy ones have 0.15 to 0.4 of it, and some lie between.", "The hybrid's gaps of these glasses can miss those of real films by about 2 eV either way. Silica's is 9.9 eV against a measured 8.9 (Afanas'ev and Stesmans, 2000)."], "this_stack": {"electron_barrier_ev": null, "hole_barrier_ev": null, "r2scan_gap_at_one_k_point_ev": 0.014}, "mean_of_all_stacks": {"electron_barrier_ev": null, "hole_barrier_ev": null, "percent_with_a_gap": 30.0}, "partly_crystallised": false, "strongest_bragg_peak_of_the_cations": 0.238, "mean_atom_of_the_channel_faces": {"bonds_to_insulator_anions": 2.188, "bonds_to_insulator_cations": 0.0, "bonds_along_the_face": 0.0, "share_with_under_four_bonds": 0.0}, "largest_force_left_ev_angstrom": 0.474, "quench_ps": 13.8, "structure_from_learned_potential": {"lattice_angstrom": [[10.88, 0.0, 0.0], [0.0, 10.88, 0.0], [0.0, 0.0, 39.184]], "sites_fractional": [["Si", 0.9744, 0.9799, 0.3454], ["Si", 0.2911, 0.279, 0.345], ["Si", 0.9924, 0.4539, 0.3463], ["Si", 0.2579, 0.7792, 0.3444], ["Si", 0.4948, 0.8975, 0.3597], ["Si", 0.7735, 0.2608, 0.3477], ["Si", 0.4881, 0.489, 0.3461], ["Si", 0.7832, 0.7649, 0.346], ["Si", 0.1347, 0.3647, 0.3095], ["Si", 0.393, 0.118, 0.3161], ["Si", 0.1198, 0.8816, 0.3103], ["Si", 0.3744, 0.6305, 0.3133], ["Si", 0.6274, 0.3715, 0.3142], ["Si", 0.8722, 0.1228, 0.3112], ["Si", 0.6292, 0.8689, 0.3135], ["Si", 0.8906, 0.6175, 0.3149], ["Si", 0.0002, 0.2458, 0.2767], ["Si", 0.2549, 0.0095, 0.2789], ["Si", 0.0015, 0.7474, 0.2775], ["Si", 0.2514, 0.5043, 0.2775], ["Si", 0.5005, 0.2483, 0.2788], ["Si", 0.7454, 0.0, 0.2778], ["Si", 0.501, 0.7497, 0.2778], ["Si", 0.7528, 0.5005, 0.2796], ["Si", 0.125, 0.125, 0.2429], ["Si", 0.375, 0.375, 0.2429], ["Si", 0.125, 0.625, 0.2429], ["Si", 0.375, 0.875, 0.2429], ["Si", 0.625, 0.125, 0.2429], ["Si", 0.875, 0.375, 0.2429], ["Si", 0.625, 0.625, 0.2429], ["Si", 0.875, 0.875, 0.2429], ["Si", 0.0, 0.0, 0.2082], ["Si", 0.25, 0.25, 0.2082], ["Si", 0.0, 0.5, 0.2082], ["Si", 0.25, 0.75, 0.2082], ["Si", 0.5, 0.0, 0.2082], ["Si", 0.75, 0.25, 0.2082], ["Si", 0.5, 0.5, 0.2082], ["Si", 0.75, 0.75, 0.2082], ["Si", 0.125, 0.375, 0.1735], ["Si", 0.375, 0.125, 0.1735], ["Si", 0.125, 0.875, 0.1735], ["Si", 0.375, 0.625, 0.1735], ["Si", 0.625, 0.375, 0.1735], ["Si", 0.875, 0.125, 0.1735], ["Si", 0.625, 0.875, 0.1735], ["Si", 0.875, 0.625, 0.1735], ["Si", 0.0, 0.25, 0.1388], ["Si", 0.25, 0.0, 0.1388], ["Si", 0.0, 0.75, 0.1388], ["Si", 0.25, 0.5, 0.1388], ["Si", 0.5, 0.25, 0.1388], ["Si", 0.75, 0.0, 0.1388], ["Si", 0.5, 0.75, 0.1388], ["Si", 0.75, 0.5, 0.1388], ["Si", 0.125, 0.125, 0.1041], ["Si", 0.375, 0.375, 0.1041], ["Si", 0.125, 0.625, 0.1041], ["Si", 0.375, 0.875, 0.1041], ["Si", 0.625, 0.125, 0.1041], ["Si", 0.875, 0.375, 0.1041], ["Si", 0.625, 0.625, 0.1041], ["Si", 0.875, 0.875, 0.1041], ["Si", 0.0047, 0.9998, 0.067], ["Si", 0.2594, 0.2389, 0.0695], ["Si", 0.0014, 0.4972, 0.0733], ["Si", 0.254, 0.7497, 0.0689], ["Si", 0.5042, 0.9967, 0.0692], ["Si", 0.7528, 0.2469, 0.0689], ["Si", 0.5009, 0.499, 0.0676], ["Si", 0.7493, 0.7509, 0.0699], ["Si", 0.1329, 0.378, 0.0433], ["Si", 0.3992, 0.1323, 0.0342], ["Si", 0.1403, 0.8807, 0.0325], ["Si", 0.3781, 0.627, 0.0322], ["Si", 0.6293, 0.3708, 0.0338], ["Si", 0.8789, 0.1271, 0.0317], ["Si", 0.6251, 0.8668, 0.0329], ["Si", 0.8849, 0.6266, 0.0401], ["Si", 0.9354, 0.2521, 0.9837], ["Si", 0.2939, 0.9921, 0.9997], ["Si", 0.0319, 0.7208, 0.0059], ["Si", 0.223, 0.5117, 0.0061], ["Si", 0.5636, 0.2415, 0.9878], ["Si", 0.7362, 0.0097, 0.0005], ["Si", 0.4819, 0.7693, 0.9955], ["Si", 0.7861, 0.4833, 0.0066], ["O", 0.1878, 0.5326, 0.4837], ["P", 0.2696, 0.9869, 0.4496], ["O", 0.3834, 0.6721, 0.8219], ["P", 0.5773, 0.2053, 0.815], ["O", 0.7618, 0.3535, 0.9047], ["O", 0.8342, 0.4304, 0.7691], ["O", 0.7674, 0.7562, 0.9343], ["O", 0.2692, 0.2952, 0.711], ["P", 0.6387, 0.1991, 0.6293], ["P", 0.1327, 0.3502, 0.4045], ["O", 0.879, 0.3634, 0.3567], ["O", 0.6077, 0.8582, 0.6691], ["O", 0.3356, 0.0372, 0.8941], ["O", 0.6844, 0.5651, 0.5796], ["O", 0.1224, 0.6122, 0.9926], ["P", 0.2811, 0.7391, 0.9038], ["O", 0.7562, 0.8644, 0.629], ["O", 0.1169, 0.693, 0.5282], ["O", 0.4039, 0.4473, 0.9273], ["O", 0.2734, 0.6252, 0.879], ["O", 0.2652, 0.9758, 0.4861], ["O", 0.6849, 0.1314, 0.9144], ["O", 0.4812, 0.217, 0.3968], ["O", 0.6598, 0.242, 0.6695], ["O", 0.3951, 0.8128, 0.8902], ["O", 0.6367, 0.1018, 0.4346], ["P", 0.4043, 0.9495, 0.8741], ["O", 0.3341, 0.1457, 0.7581], ["O", 0.5509, 0.7105, 0.961], ["P", 0.9914, 0.3651, 0.6789], ["O", 0.9752, 0.803, 0.8538], ["O", 0.4306, 0.2596, 0.9678], ["P", 0.5242, 0.942, 0.8243], ["O", 0.9777, 0.4594, 0.934], ["O", 0.6359, 0.3605, 0.7232], ["O", 0.2814, 0.8653, 0.4265], ["P", 0.0259, 0.7887, 0.8874], ["O", 0.6533, 0.3094, 0.9578], ["O", 0.1523, 0.0576, 0.4342], ["O", 0.9523, 0.8711, 0.9156], ["O", 0.28, 0.7075, 0.9397], ["O", 0.3717, 0.405, 0.5875], ["O", 0.5477, 0.9635, 0.8656], ["O", 0.7718, 0.2947, 0.4416], ["O", 0.2115, 0.2648, 0.3819], ["O", 0.7417, 0.2274, 0.6077], ["P", 0.3274, 0.5795, 0.8428], ["Si", 0.6711, 0.6434, 0.9458], ["O", 0.4462, 0.275, 0.822], ["O", 0.7371, 0.5616, 0.9738], ["O", 0.5955, 0.6775, 0.4337], ["P", 0.9858, 0.5146, 0.9005], ["O", 0.0814, 0.1071, 0.9188], ["O", 0.0811, 0.2315, 0.9744], ["O", 0.5082, 0.2494, 0.6216], ["O", 0.2358, 0.0662, 0.9663], ["P", 0.7258, 0.4733, 0.8848], ["O", 0.0308, 0.0513, 0.3786], ["P", 0.7018, 0.9631, 0.6558], ["O", 0.5738, 0.7216, 0.6176], ["O", 0.0726, 0.7584, 0.4352], ["O", 0.109, 0.454, 0.6815], ["O", 0.248, 0.2643, 0.9317], ["P", 0.7327, 0.2419, 0.93], ["O", 0.7256, 0.6959, 0.3796], ["O", 0.5073, 0.7596, 0.3773], ["O", 0.5895, 0.8432, 0.808], ["P", 0.2291, 0.6378, 0.5151], ["P", 0.5692, 0.5922, 0.5962], ["P", 0.507, 0.1009, 0.4139], ["P", 0.5643, 0.3041, 0.6925], ["O", 0.2689, 0.4144, 0.9775], ["O", 0.6283, 0.1036, 0.9876], ["O", 0.2495, 0.5952, 0.6047], ["P", 0.2842, 0.5165, 0.4555], ["O", 0.0706, 0.4551, 0.3842], ["O", 0.0776, 0.2493, 0.6709], ["O", 0.8593, 0.2194, 0.9488], ["O", 0.3775, 0.9322, 0.834], ["O", 0.8971, 0.3881, 0.9961], ["P", 0.7601, 0.1788, 0.4238], ["O", 0.3946, 0.0587, 0.4374], ["O", 0.0357, 0.2592, 0.4186], ["O", 0.3764, 0.3955, 0.3557], ["O", 0.3475, 0.8965, 0.3535], ["O", 0.0858, 0.4515, 0.8776], ["O", 0.5339, 0.9886, 0.3906], ["P", 0.6732, 0.7528, 0.6453], ["P", 0.573, 0.3925, 0.7611], ["P", 0.9502, 0.4328, 0.7506], ["O", 0.411, 0.4685, 0.8541], ["O", 0.6616, 0.564, 0.9109], ["O", 0.4512, 0.2631, 0.8862], ["P", 0.347, 0.3543, 0.9487], ["O", 0.1656, 0.8245, 0.8926], ["O", 0.8776, 0.8738, 0.3586], ["O", 0.6692, 0.2092, 0.8414], ["O", 0.7336, 0.6521, 0.6625], ["O", 0.5326, 0.0699, 0.8057], ["O", 0.485, 0.3937, 0.6744], ["O", 0.6614, 0.4644, 0.8528], ["P", 0.1381, 0.3967, 0.8421], ["O", 0.2968, 0.3434, 0.6444], ["O", 0.7462, 0.1833, 0.3835], ["O", 0.0633, 0.5009, 0.7565], ["O", 0.5551, 0.5417, 0.3809], ["O", 0.9561, 0.7658, 0.9707], ["O", 0.4284, 0.3632, 0.7513], ["O", 0.3348, 0.6987, 0.4987], ["O", 0.7836, 0.0231, 0.6796], ["O", 0.4068, 0.4678, 0.4588], ["Si", 0.204, 0.3361, 0.675], ["O", 0.4537, 0.6139, 0.573], ["P", 0.8718, 0.838, 0.9473], ["O", 0.3893, 0.884, 0.9859], ["P", 0.1567, 0.1602, 0.9454], ["O", 0.6135, 0.0551, 0.6354], ["O", 0.2766, 0.6314, 0.4295], ["O", 0.1953, 0.7331, 0.3804], ["P", 0.3694, 0.2413, 0.7345], ["O", 0.6077, 0.2575, 0.7787], ["O", 0.204, 0.4077, 0.4332], ["O", 0.5251, 0.5014, 0.6248], ["O", 0.8781, 0.0894, 0.4292], ["O", 0.027, 0.6555, 0.9043], ["P", 0.5963, 0.6688, 0.397], ["P", 0.1941, 0.7468, 0.4205], ["O", 0.2479, 0.3101, 0.8544], ["Si", 0.4303, 0.3813, 0.6269], ["O", 0.4805, 0.1997, 0.709], ["P", 0.3954, 0.3231, 0.8573], ["O", 0.9507, 0.344, 0.719], ["O", 0.0466, 0.3411, 0.8207], ["O", 0.2777, 0.5277, 0.5411], ["O", 0.8197, 0.9501, 0.9655], ["P", 0.325, 0.5384, 0.5784], ["O", 0.8637, 0.5289, 0.8793], ["Si", 0.0238, 0.1065, 0.4166], ["O", 0.2085, 0.5138, 0.8274], ["O", 0.8844, 0.3936, 0.6587]]}, "structure_after_r2scan": {"lattice_angstrom": [[10.88, 0.0, 0.0], [0.0, 10.88, 0.0], [0.0, 0.0, 39.184]], "sites_fractional": [["Si", 0.9678, 0.9725, 0.3451], ["Si", 0.2807, 0.2774, 0.3444], ["Si", 0.987, 0.4483, 0.346], ["Si", 0.2541, 0.7764, 0.3431], ["Si", 0.4935, 0.8849, 0.3606], ["Si", 0.7674, 0.2568, 0.3466], ["Si", 0.4815, 0.4818, 0.3457], ["Si", 0.7776, 0.7566, 0.3451], ["Si", 0.1292, 0.3644, 0.3081], ["Si", 0.38, 0.122, 0.3136], ["Si", 0.1148, 0.8786, 0.3098], ["Si", 0.3714, 0.6267, 0.3134], ["Si", 0.6222, 0.368, 0.3137], ["Si", 0.8696, 0.119, 0.3112], ["Si", 0.625, 0.8653, 0.3135], ["Si", 0.8878, 0.612, 0.3142], ["Si", 0.9968, 0.2422, 0.2764], ["Si", 0.2501, 0.0043, 0.2781], ["Si", 0.9978, 0.7443, 0.2771], ["Si", 0.25, 0.5023, 0.2771], ["Si", 0.4985, 0.2465, 0.278], ["Si", 0.743, 0.9971, 0.2778], ["Si", 0.4979, 0.7468, 0.2778], ["Si", 0.7493, 0.4967, 0.2792], ["Si", 0.125, 0.125, 0.2429], ["Si", 0.375, 0.375, 0.2429], ["Si", 0.125, 0.625, 0.2429], ["Si", 0.375, 0.875, 0.2429], ["Si", 0.625, 0.125, 0.2429], ["Si", 0.875, 0.375, 0.2429], ["Si", 0.625, 0.625, 0.2429], ["Si", 0.875, 0.875, 0.2429], ["Si", 0.0, 0.0, 0.2082], ["Si", 0.25, 0.25, 0.2082], ["Si", 0.0, 0.5, 0.2082], ["Si", 0.25, 0.75, 0.2082], ["Si", 0.5, 0.0, 0.2082], ["Si", 0.75, 0.25, 0.2082], ["Si", 0.5, 0.5, 0.2082], ["Si", 0.75, 0.75, 0.2082], ["Si", 0.125, 0.375, 0.1735], ["Si", 0.375, 0.125, 0.1735], ["Si", 0.125, 0.875, 0.1735], ["Si", 0.375, 0.625, 0.1735], ["Si", 0.625, 0.375, 0.1735], ["Si", 0.875, 0.125, 0.1735], ["Si", 0.625, 0.875, 0.1735], ["Si", 0.875, 0.625, 0.1735], ["Si", 0.0, 0.25, 0.1388], ["Si", 0.25, 0.0, 0.1388], ["Si", 0.0, 0.75, 0.1388], ["Si", 0.25, 0.5, 0.1388], ["Si", 0.5, 0.25, 0.1388], ["Si", 0.75, 0.0, 0.1388], ["Si", 0.5, 0.75, 0.1388], ["Si", 0.75, 0.5, 0.1388], ["Si", 0.125, 0.125, 0.1041], ["Si", 0.375, 0.375, 0.1041], ["Si", 0.125, 0.625, 0.1041], ["Si", 0.375, 0.875, 0.1041], ["Si", 0.625, 0.125, 0.1041], ["Si", 0.875, 0.375, 0.1041], ["Si", 0.625, 0.625, 0.1041], ["Si", 0.875, 0.875, 0.1041], ["Si", 0.0017, 0.0011, 0.0671], ["Si", 0.2574, 0.2424, 0.0694], ["Si", 1.0, 0.4982, 0.0733], ["Si", 0.2504, 0.7514, 0.0689], ["Si", 0.5017, 0.9984, 0.0691], ["Si", 0.7495, 0.2492, 0.069], ["Si", 0.4993, 0.5001, 0.0681], ["Si", 0.7492, 0.7503, 0.07], ["Si", 0.1203, 0.3706, 0.0419], ["Si", 0.3945, 0.1327, 0.0331], ["Si", 0.134, 0.8807, 0.0322], ["Si", 0.3721, 0.6252, 0.0329], ["Si", 0.625, 0.3727, 0.034], ["Si", 0.8722, 0.127, 0.0322], ["Si", 0.6212, 0.8647, 0.0337], ["Si", 0.8824, 0.6257, 0.0396], ["Si", 0.9234, 0.2482, 0.9836], ["Si", 0.2867, 0.9897, 0.0001], ["Si", 0.027, 0.7212, 0.005], ["Si", 0.2137, 0.5114, 0.0072], ["Si", 0.5462, 0.2367, 0.9914], ["Si", 0.7268, 0.0105, 0.0018], ["Si", 0.4743, 0.7692, 0.9973], ["Si", 0.7806, 0.483, 0.0067], ["O", 0.1588, 0.53, 0.4832], ["P", 0.2588, 0.9915, 0.4483], ["O", 0.3689, 0.6899, 0.8204], ["P", 0.5577, 0.2327, 0.8092], ["O", 0.7438, 0.3552, 0.9068], ["O", 0.816, 0.4527, 0.7713], ["O", 0.753, 0.7553, 0.9363], ["O", 0.2496, 0.3755, 0.7126], ["P", 0.6013, 0.2184, 0.6309], ["P", 0.1241, 0.3386, 0.4038], ["O", 0.8697, 0.3618, 0.3556], ["O", 0.5354, 0.8764, 0.6694], ["O", 0.2864, 0.0797, 0.8737], ["O", 0.6588, 0.6214, 0.5728], ["O", 0.12, 0.6151, 0.991], ["P", 0.238, 0.7812, 0.8947], ["O", 0.7055, 0.8942, 0.6371], ["O", 0.0894, 0.7176, 0.5237], ["O", 0.3837, 0.45, 0.9268], ["O", 0.253, 0.6504, 0.8772], ["O", 0.2633, 0.971, 0.4845], ["O", 0.6666, 0.1333, 0.9148], ["O", 0.4724, 0.2059, 0.3904], ["O", 0.6313, 0.2724, 0.6694], ["O", 0.3439, 0.8548, 0.8768], ["O", 0.6215, 0.1057, 0.4333], ["P", 0.3574, 0.9839, 0.8577], ["O", 0.3017, 0.2186, 0.7587], ["O", 0.5356, 0.7074, 0.9622], ["P", 0.9682, 0.4096, 0.6781], ["O", 0.8995, 0.7991, 0.8536], ["O", 0.4215, 0.2624, 0.9671], ["P", 0.4888, 0.9738, 0.8102], ["O", 0.9718, 0.4639, 0.9313], ["O", 0.6204, 0.4091, 0.7207], ["O", 0.2709, 0.8723, 0.4239], ["P", 0.9778, 0.7937, 0.8831], ["O", 0.6411, 0.3057, 0.9606], ["O", 0.1373, 0.0593, 0.4356], ["O", 0.9298, 0.875, 0.9151], ["O", 0.2356, 0.7767, 0.9315], ["O", 0.3429, 0.434, 0.5876], ["O", 0.5034, 0.9918, 0.8517], ["O", 0.7602, 0.2962, 0.439], ["O", 0.1956, 0.2497, 0.3785], ["O", 0.7049, 0.2264, 0.6083], ["P", 0.3108, 0.6003, 0.8421], ["Si", 0.6567, 0.6424, 0.9472], ["O", 0.434, 0.3084, 0.8194], ["O", 0.7255, 0.5602, 0.9743], ["O", 0.5937, 0.6635, 0.4334], ["P", 0.9676, 0.5202, 0.8979], ["O", 0.0757, 0.0987, 0.9191], ["O", 0.0687, 0.2253, 0.9739], ["O", 0.4766, 0.28, 0.6221], ["O", 0.2307, 0.0653, 0.9666], ["P", 0.705, 0.4715, 0.8863], ["O", 0.021, 0.036, 0.3796], ["P", 0.634, 0.9851, 0.663], ["O", 0.5339, 0.7527, 0.6148], ["O", 0.0589, 0.7757, 0.4328], ["O", 0.0784, 0.5077, 0.6797], ["O", 0.2362, 0.263, 0.9324], ["P", 0.7157, 0.2406, 0.9319], ["O", 0.721, 0.6883, 0.3791], ["O", 0.5015, 0.7473, 0.3778], ["O", 0.5546, 0.8791, 0.7924], ["P", 0.1831, 0.6323, 0.5132], ["P", 0.5448, 0.6284, 0.5913], ["P", 0.4958, 0.0982, 0.4115], ["P", 0.5443, 0.3502, 0.6915], ["O", 0.2591, 0.4138, 0.9784], ["O", 0.6182, 0.1007, 0.9881], ["O", 0.2249, 0.6287, 0.6042], ["P", 0.2876, 0.5644, 0.4641], ["O", 0.0652, 0.4478, 0.3825], ["O", 0.0635, 0.2987, 0.6727], ["O", 0.846, 0.2163, 0.9487], ["O", 0.3407, 0.9605, 0.8172], ["O", 0.8881, 0.3881, 0.9938], ["P", 0.7485, 0.1781, 0.4226], ["O", 0.3804, 0.0662, 0.4351], ["O", 0.0152, 0.2509, 0.4137], ["O", 0.3665, 0.3929, 0.3555], ["O", 0.3478, 0.8909, 0.3521], ["O", 0.064, 0.4634, 0.8726], ["O", 0.5246, 0.9772, 0.3918], ["P", 0.6165, 0.7786, 0.6469], ["P", 0.5669, 0.4399, 0.7601], ["P", 0.9287, 0.467, 0.7517], ["O", 0.3931, 0.4918, 0.8554], ["O", 0.6444, 0.5653, 0.912], ["O", 0.4413, 0.2785, 0.8833], ["P", 0.3347, 0.3548, 0.949], ["O", 0.1155, 0.8379, 0.8777], ["O", 0.8706, 0.8659, 0.3575], ["O", 0.6533, 0.2155, 0.8341], ["O", 0.6694, 0.6745, 0.6645], ["O", 0.5018, 0.1073, 0.7946], ["O", 0.474, 0.4417, 0.6712], ["O", 0.6378, 0.4612, 0.8547], ["P", 0.1266, 0.4121, 0.8386], ["O", 0.277, 0.3976, 0.6459], ["O", 0.7379, 0.1783, 0.382], ["O", 0.0402, 0.5375, 0.7569], ["O", 0.5536, 0.5307, 0.38], ["O", 0.9488, 0.7687, 0.97], ["O", 0.418, 0.4263, 0.7515], ["O", 0.3019, 0.6768, 0.4916], ["O", 0.6998, 0.0388, 0.6913], ["O", 0.3902, 0.4818, 0.4607], ["Si", 0.182, 0.3958, 0.6759], ["O", 0.423, 0.6392, 0.5691], ["P", 0.8576, 0.8389, 0.9482], ["O", 0.3826, 0.8825, 0.9863], ["P", 0.1479, 0.1561, 0.9458], ["O", 0.5582, 0.0812, 0.6404], ["O", 0.2553, 0.6381, 0.4296], ["O", 0.186, 0.7357, 0.379], ["P", 0.3458, 0.3114, 0.7355], ["O", 0.5899, 0.2984, 0.7745], ["O", 0.1966, 0.3843, 0.4318], ["O", 0.5144, 0.527, 0.618], ["O", 0.8623, 0.0844, 0.4289], ["O", 0.0029, 0.6629, 0.9003], ["P", 0.5936, 0.6568, 0.3967], ["P", 0.1801, 0.7561, 0.4185], ["O", 0.2365, 0.3299, 0.8524], ["Si", 0.4111, 0.4182, 0.6265], ["O", 0.4505, 0.2587, 0.7094], ["P", 0.3834, 0.3453, 0.8561], ["O", 0.9225, 0.3916, 0.7175], ["O", 0.0444, 0.3539, 0.8148], ["O", 0.2405, 0.546, 0.5419], ["O", 0.8071, 0.9513, 0.9663], ["P", 0.2975, 0.5658, 0.5785], ["O", 0.8414, 0.527, 0.8787], ["Si", 0.0085, 0.1012, 0.4163], ["O", 0.1954, 0.5327, 0.8253], ["O", 0.8632, 0.4264, 0.6562]]}, "definitions": "The barrier for holes is the channel's valence edge less the insulator's, and that for electrons is the insulator's conduction edge less the channel's. By our own rule, the glass's valence edge passes over one filled level for every 20 anions, which in oxides usually puts it 0.2 to 0.7 eV under the highest, and with nitrogen can put it further. Its conduction edge passes over up to as many empty levels that are spread over fewer than ten atoms.", "notes_on_the_results": {"why_null": "Most of this design's stacks have no gap, so charge can cross their interfaces and pin the line-up. The mean barriers are left null, as are those of each stack with no gap."}, "run_times": ["r²SCAN and HSE06 on the channel's crystal in our DFT code (8 atoms): 26 s on 16 vCPUs (Intel Xeon).", "melt, quench and vibrations of the glass with PET-MAD, 6 runs (107 atoms): 1,215 to 2,774 s each on 4 vCPUs (AMD EPYC, Intel Xeon).", "r²SCAN relaxation of the glass in our DFT code, 6 runs (107 atoms): 667 to 1,378 s each on 16 vCPUs (AMD EPYC, Intel Xeon).", "levels of the glass in our DFT code, once with HSE06 and twice with dielectric-dependent PBE0, 6 runs (107 atoms): 243 to 469 s each on 16 vCPUs (AMD EPYC, Intel Xeon).", "melt and quench of the insulator on the channel with PET-MAD, 10 runs (228 atoms): 528 to 1,552 s each on 16 vCPUs (AMD EPYC, Intel Xeon).", "r²SCAN relaxation of the stack in our DFT code, 10 runs (228 atoms): 185 to 656 s each on 16 vCPUs (AMD EPYC, Intel Xeon)."]}